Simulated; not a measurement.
{"formula": "CdGa2I2Br2", "space_group": "C2/m", "property": "Bader charges", "method": {"name": "r²SCAN+rVV10, with Bader's analysis of the density", "program": "our DFT code", "known_error": "In our tests on over 100 crystals, our DFT code's and VASP's mean charges of an element differed by 0.01 e in the median, and by about 0.3 e at most, in perchlorates, where our DFT code's match a calculation with all the electrons."}, "notes": ["A Bader charge is not an oxidation state: in a salt it's usually smaller, and in an alloy it also counts how the atoms share the space.", "Our own script averages the atoms' charges, and gives any maximum of the density on a bond between two like atoms of a non-metal or metalloid to those atoms.", "The values leave out spin–orbit coupling.", "The remaining notes are on the crystal's structure and ground state.", "The gap of a halide in r²SCAN+rVV10 is typically 25 to 35% too narrow, by our tests."], "values": {"mean_charges_e": {"Cd": 0.95, "Ga": 0.63, "I": -0.5, "Br": -0.61}, "mean_basin_volumes_Å3": {"Cd": 18.1, "Ga": 23.7, "I": 44.4, "Br": 34.5}}, "structure": {"cell": {"a": 14.702, "b": 4.237, "c": 8.441, "beta": 120.39}, "sites": [["Cd", "2a", 0, 0, 0], ["Ga", "4i", 0.1308, 0, 0.5391], ["I", "4i", 0.4513, 0, 0.1933], ["Br", "4i", 0.2101, 0, 0.2892]], "relaxed_in": "r²SCAN+rVV10", "starting_structure": "a calculated one from the Alexandria database"}, "ground_state": {"method": "r²SCAN+rVV10", "program": "our DFT code", "energy_above_hull_meV_per_atom": 91, "magnetic_order": "none"}, "run_times": {"this_property": ["Our DFT code, r²SCAN+rVV10 single point with Bader charges (7 atoms, 189 k-points): 43 s on 4 vCPUs (Intel Xeon)."]}}